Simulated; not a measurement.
{"formula": "Ca2MgS3", "space_group": "P-3m1", "property": "elastic stiffness", "method": {"name": "r²SCAN, from the stresses under strains of about 1% with the atoms relaxed, at 0 K", "program": "dft", "known_error": "In our tests of r²SCAN on semiconductors and insulators without moments, the bulk modulus was typically 6% from the measured one (167 crystals), and the shear modulus 4%, mostly too high (57)."}, "notes": ["The constants are the independent ones, in Voigt's notation, with x along a and y in the plane of a and b.", "The first three moduli are a polycrystal's, as Hill's means of Reuss's and Voigt's bounds, and they give the sound speeds and the Debye temperature. The hydrostatic bulk modulus is a single crystal's, in the limit of zero pressure. The minimum conductivity is Cahill's estimate of what vibrations alone would carry in the same solid fully disordered, at high temperature, and isn't the crystal's.", "An elastically stable crystal can still have unstable vibrations.", "The remaining notes are on the crystal's structure and ground state.", "The gap in r²SCAN is typically 20 to 30% too narrow, by our tests."], "values": {"bulk_modulus_GPa": 66.5, "shear_modulus_GPa": 43.5, "young_modulus_GPa": 107, "poisson_ratio": 0.23, "elastically_stable": true, "elastic_constants_GPa": {"C11": 120, "C12": 39.1, "C13": 39.0, "C33": 124, "C44": 47.7, "C14": 2.3}, "density_g_per_cm3": 2.62, "hydrostatic_bulk_modulus_GPa": 66.5, "bulk_modulus_bounds_GPa": [66.5, 66.5], "shear_modulus_bounds_GPa": [43.4, 43.7], "universal_anisotropy_index": 0.04, "bulk_over_shear_modulus": 1.53, "young_moduli_along_x_y_z_GPa": [101, 101, 105], "linear_compressibilities_along_x_y_z_per_TPa": [5.07, 5.07, 4.89], "longitudinal_sound_speed_km_per_s": 6.9, "transverse_sound_speed_km_per_s": 4.08, "mean_sound_speed_km_per_s": 4.52, "debye_temperature_K": 486, "minimum_lattice_thermal_conductivity_W_per_m_K": 1.1}, "structure": {"cell": {"a": 3.913, "c": 9.589}, "sites": [["Ca", "2d", "1/3", "2/3", 0.3252], ["Mg", "1a", 0, 0, 0], ["S", "1b", 0, 0, 0.5], ["S", "2d", "1/3", "2/3", 0.8507]], "relaxed_in": "r²SCAN", "starting_structure": "a calculated one from the Open Quantum Materials Database"}, "ground_state": {"method": "r²SCAN", "program": "dft", "energy_above_hull_meV_per_atom": 26, "magnetic_order": "none"}, "run_times": {"this_property": ["r²SCAN relaxation in a fixed cell for the elastic constants, 4 runs (6 atoms, 144 k-points, 3 steps): 11 to 12 s each on 4 vCPUs (AMD EPYC), summing to 45 s."]}}